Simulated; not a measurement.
{"formula": "Sc6Ni2Sb", "space_group": "Immm", "property": "orbital make-up of the electronic states", "method": {"name": "r²SCAN, with Löwdin's projections of the states", "program": "our DFT code", "known_error": "In our tests on 61 crystals, our DFT code and VASP agreed within 0.05 eV on a centre and 1 point on a share nine times in ten, but another choice of orbitals often changes a share by 10 to 60% of itself, and typically moves a centre by 0.1 eV, or by 0.3 for an early metal's d and 0.7 for a metal's p."}, "notes": ["Our DFT code projects the states on free atoms' orbitals, made orthogonal by Löwdin's method, and our own script averages over energy, so counts and shares are approximate.", "A shell's centre is the mean energy of the middle 80% of its filled states, over all its element's atoms, and its marks are the means around their 10% and 90% points. Its count includes its share of the bonds, so a formally empty shell has one too.", "Energies are from the Fermi level, and states are counted down to −12 eV, or −17 for Sc 3d, Sb 5s and Sb 5p. A shell may have gaps between its marks, so its centre is a mean and needn't be a level. Weight in a distant band can pull a mark far out, and the centre too.", "Densities of states are of both spins, and are converged to about 5%, except beside narrow peaks and in dips. Those at the Fermi level are averaged over about 0.1 eV, so beside a steep edge they take in its tail.", "The rest of the states lies in shells that aren't named, such as most elements' outer s, or in no orbital, as between the atoms. Most metals' empty p shells aren't projected on, so their neighbours' counts and shares take in part of that weight.", "The d shell of Sc is wide enough to take in part of the neighbours' states, so its weight in the filled states and at the Fermi level can be too high.", "These states are calculated without spin–orbit coupling, which would split Sb 5p."], "caution": "The crystal's structure or ground state is in some doubt; see the notes after the results.", "values": {"filled_shells": {"Sc 3d": {"electrons_per_atom": 1.9, "centre_eV": -1.57, "lower_mark_eV": -3.7, "upper_mark_eV": -0.2}, "Ni 3d": {"electrons_per_atom": 8.8, "centre_eV": -2.39, "lower_mark_eV": -3.0, "upper_mark_eV": -1.5}, "Sb 5s": {"electrons_per_atom": 1.6, "centre_eV": -10.42, "lower_mark_eV": -10.6, "upper_mark_eV": -7.9}, "Sb 5p": {"electrons_per_atom": 4.0, "centre_eV": -3.71, "lower_mark_eV": -5.0, "upper_mark_eV": -1.9}}, "states_at_the_fermi_level_per_eV_per_atom": 0.76, "mean_states_per_eV_per_atom_in_ranges_from_the_fermi_level": {"−1.5 to 0 eV": 0.75, "−0.3 to 0 eV": 0.85, "0 to 0.3 eV": 0.88, "0 to 1.5 eV": 1.28}, "shares_at_the_fermi_level_percent": {"Sc 3d": 71, "Ni 3d": 10, "Sb 5p": 2, "the rest": 17}, "states_at_the_fermi_level_per_eV_per_atom_of_its_element": {"Sc 3d": 0.8, "Ni 3d": 0.32, "Sb 5s": 0.022, "Sb 5p": 0.16}}, "structure": {"cell": {"a": 8.753, "b": 8.961, "c": 9.444}, "sites": [["Sc", "8l", 0, 0.2867, 0.2293], ["Sc", "8m", 0.1946, 0, 0.1748], ["Sc", "8n", 0.2966, 0.3173, 0], ["Ni", "4g", 0, 0.1464, 0], ["Ni", "4i", 0, 0, 0.37], ["Sb", "2b", 0, 0.5, 0.5], ["Sb", "2d", 0.5, 0, 0.5]], "relaxed_in": "r²SCAN", "starting_structure": "a calculated one from the Alexandria database"}, "ground_state": {"method": "r²SCAN", "program": "our DFT code", "energy_above_hull_meV_per_atom": 50, "magnetic_order": "ferromagnetic"}, "notes_on_the_results": {"notes": ["Within 1.5 eV of the Fermi level the density of states, per eV and atom and averaged over about 0.1 eV, is highest (1.81) at +0.80 eV. Within 1.5 eV of the Fermi level it is lowest (0.53) at −0.70 eV.", "The remaining notes are on the crystal's structure and ground state.", "DFT often gives a metal weak moments that the real one lacks, so this one's may not be real."]}, "run_times": {"this_property": ["Our DFT code, r²SCAN single point with density of states (18 atoms, 6×6×6 k-mesh, 11×11×11 k-mesh for the density of states, spin-polarised): 4.7 min on 16 vCPUs (Intel Xeon)."]}}